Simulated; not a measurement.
{"formula": "W3O6(P2O7)", "space_group": "P2_1/m", "property": "a calculation that gave no result", "of": {"calculation": "the spins' linear response", "settings": {"transition": "Curie", "functional": "r2SCAN"}}, "method": {"name": "the spins' linear response, for the crystal as relaxed in r²SCAN+U (U = 3 eV on W)", "program": "dft"}, "notes": ["The remaining notes are on the crystal's structure and ground state.", "The magnetic orders were compared without spin–orbit coupling, which is strong on W, and can change which is lowest.", "r²SCAN+U can choose the wrong magnetic order, or give one to a crystal that really has none.", "With a U, an order of the d orbitals can distort a crystal far more than it really does."], "caution": "The crystal's structure or ground state is in some doubt; see the notes after the results.", "structure": {"cell": {"a": 12.047, "b": 5.342, "c": 15.583, "beta": 90.1}, "sites": [["W", "2e", 0.0843, 0.25, 0.3661], ["W", "2e", 0.131, 0.25, 0.6041], ["W", "2e", 0.2013, 0.25, 0.8389], ["W", "2e", 0.585, 0.25, 0.1405], ["W", "2e", 0.6279, 0.25, 0.9009], ["W", "2e", 0.7023, 0.25, 0.6617], ["P", "2e", 0.2024, 0.25, 0.0635], ["P", "2e", 0.4815, 0.25, 0.3521], ["P", "2e", 0.7014, 0.25, 0.4378], ["P", "2e", 0.9836, 0.25, 0.1532], ["O", "2e", 0.0423, 0.25, 0.2391], ["O", "2e", 0.0727, 0.25, 0.0783], ["O", "2e", 0.1264, 0.25, 0.4821], ["O", "2e", 0.1574, 0.25, 0.7264], ["O", "2e", 0.2164, 0.25, 0.9675], ["O", "2e", 0.5431, 0.25, 0.2688], ["O", "2e", 0.5706, 0.25, 0.4283], ["O", "2e", 0.6265, 0.25, 0.0164], ["O", "2e", 0.6613, 0.25, 0.7709], ["O", "2e", 0.7235, 0.25, 0.5328], ["O", "4f", 0.0255, 0.0008, 0.6132], ["O", "4f", 0.082, 0.5132, 0.8622], ["O", "4f", 0.1938, 0.5017, 0.3345], ["O", "4f", 0.2475, 0.0126, 0.1038], ["O", "4f", 0.2548, 0.5129, 0.6038], ["O", "4f", 0.3032, 0.0039, 0.8336], ["O", "4f", 0.4145, 0.0134, 0.3673], ["O", "4f", 0.4733, 0.5037, 0.1159]], "relaxed_in": "r²SCAN+U (U = 3 eV on W)", "starting_structure": "a measured one from the Crystallography Open Database"}, "ground_state": {"method": "r²SCAN+U", "program": "dft", "energy_above_hull_meV_per_atom": 11, "magnetic_order": "ferrimagnetic", "kind_of_order_is_decided_in_this_method": false}, "notes_on_the_results": {"notes": ["The calculation in r²SCAN gave no ordering temperature. The response leaves out the U with which the crystal was relaxed. In this calculation the order doesn't hold, since some of its spins turn over or die, so there are no values.", "The remaining notes are on the crystal's structure and ground state.", "The crystal's relaxation began in space group Pnma with 72 atoms in the primitive cell, and didn't keep that symmetry.", "The magnetic order is undecided, since the lowest states are too close to rank with confidence.", "Against the structure on which the magnetic orders were first compared, the lowest one's relaxation shifts atoms by up to 0.14 Å.", "The ground state's Fermi level lies about 1.5 eV above a gap of about 1.0 eV, with 8 electrons between them for every 72 atoms.", "The crystal comes out as a metal with its U, which suits insulators: a U favours moments, and an order of charges or orbitals that would open a gap can be missed."]}, "run_times": {"this_calculation": ["r²SCAN single point (72 atoms, 16 k-points, spin-polarised, light settings): 10 min on 16 vCPUs (AMD EPYC)."]}}